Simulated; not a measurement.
{"formula": "In", "space_group": "I4_1/acd", "property": "optical response and colour of a metal", "method": {"name": "r²SCAN", "program": "dft", "known_error": "In our tests on 21 metals, its reflectance near 633 nm missed the measured one by 4 percentage points in the median, but by 19 to 28 in copper, TiN and AuAl₂, and in an earlier test by 38 in VN."}, "notes": ["The spectrum is that of independent particles, without local fields or spin–orbit coupling. The free electrons' damping isn't calculated, but taken as 0.1 eV. The transitions between bands are smeared by 0.1 eV, and their lifetimes, which would smooth peaks and dips, are left out.", "A reflectance is a flat surface's at normal incidence, and the colour is that of its mirror reflection in daylight. They and ε are means over polarisations. The film is free-standing and has that mean ε, and the sunlight is AM1.5G. The sphere is far smaller than the wavelength, and a value for a range is a mean over photon energy.", "The lowest plasmon is taken as the first energy at which ε₁ rises through zero with an ε₂ under 2, or under 5 if that zero is sharp. The strongest peak of energy loss can lie far higher. Over 8 eV ε₁ often grazes zero, so the plasmon can be many eV wide, and another zero could have counted. Its energy hasn't been tested against measurement."], "caution": "The crystal's structure or ground state is in some doubt; see the notes after the results.", "values": {"unscreened_plasma_energy_of_free_electrons_eV": 7.68, "least_unscreened_plasma_energy_over_polarisations_eV": 7.56, "polarisation_of_plasmon_and_onset": "none, as they are those of the mean ε", "lowest_plasmon_eV": 11.02, "interband_onset_eV": null, "reflectance_percent": {"450 nm": 87, "550 nm": 89, "633 nm": 88, "650 nm": 88}, "permittivity_at_633_nm": {"ε1": -36, "ε2": 16}, "interband_ε2": {"0.5 eV": 197, "0.75 eV": 104, "1 eV": 67, "1.25 eV": 43, "1.5 eV": 29, "2 eV": 14, "3 eV": 4.6, "5 eV": 1.4}, "plasmonic_quality_−ε1/ε2_at_633_nm": 2.2, "colour_CIELAB": {"L*": 95, "a*": -1, "b*": 1, "C*": 1}, "sunlight_absorbed_by_an_opaque_piece_percent": 11, "daylight_through_a_10_nm_film_percent": 17, "width_of_hyperbolic_range_eV": 0.0, "absorption_of_a_small_sphere_in_water_um2_per_um3": {"400 to 700 nm": 4.9, "700 to 1350 nm": 1.1}, "mean_interband_ε2_from_800_to_2500_nm": 78}, "measured": ["Measured on In (I4/mmm): plasma energy 10.9 eV (unrestricted Drude plus two-Lorentz fit)."], "structure": {"origin_choice": 2, "cell": {"a": 6.101, "c": 11.726}, "sites": [["In", "16f", 0.1849, 0.4349, 0.125]], "relaxed_in": "r²SCAN", "starting_structure": "a calculated one from the Alexandria database"}, "ground_state": {"method": "r²SCAN", "program": "dft", "energy_above_hull_meV_per_atom": 27, "magnetic_order": "none"}, "notes_on_the_results": {"notes": ["The free electrons' plasma energy is 7.68 eV (7.6 across c and 7.9 along c). With the transitions between bands, the lowest plasmon lies at 11.02 eV, where the mean ε₁ rises through zero and ε₂, with the free electrons' part, is 0.17.", "The mean ε₂ of the transitions between bands is already over 1 at 0.3 eV, the lowest energy that is looked at, so no onset is given. A clear window, in which it stays under 1 just above the plasmon, is looked for only where the plasmon lies under 5 eV.", "The absorption of a small sphere of it in water has no strong, clear peak between 0.5 and 5 eV, but rises to 136 μm² per μm³ by 5 eV. The sphere's plasmon needs ε₁ near −3.5 and a small ε₂.", "The remaining notes are on the crystal's structure and ground state.", "Another structure of this formula, a measured one (COD 2100456) in space group I4/mmm, lies 27 meV per atom below the crystal."]}, "run_times": {"this_property": ["r²SCAN single point with independent-particle optics (8 atoms, 245 k-points, 114 bands, k·p interpolation between the k-points): 87 s on 4 vCPUs (Intel Xeon)."]}}